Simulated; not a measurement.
{"formula": "CsPbF3", "space_group": "R3c", "property": "refractive index and optical absorption", "method": {"name": "r²SCAN by independent particles, moved to HSE06's gap, without excitons, local fields, phonons or spin–orbit coupling", "program": "dft", "known_error": "In our tests on 54 crystals with direct gaps over 1.2 eV, it missed the refractive index measured below the gap by 3% on average, while Abbe numbers were about a quarter too high, and absorption near the edge was often only half the measured."}, "notes": ["The onsets share the error of HSE06's gap. In our tests on ten halides of Tl or Pb, HSE06 without spin–orbit coupling missed the measured gap by 0.3 eV on average, either way.", "In our tests on five halides of Tl or Pb, HSE06's gap with the coupling was 0.4 to 1.0 eV narrower than the measured one.", "The remaining notes are on the crystal's structure and ground state.", "Without spin–orbit coupling, the gap in r²SCAN of a halide of Tl or Pb is typically about 10% too narrow.", "With spin–orbit coupling a gap in r²SCAN is usually too narrow, so it needn't be nearer the real one than the gap without."], "caution": "Some of these results are doubtful; see the notes after them.", "structure": {"cell": {"a": 6.911, "c": 16.019}, "sites": [["Cs", "6a", 0, 0, 0], ["Pb", "6a", 0, 0, 0.2495], ["F", "18b", 0.04, 0.4622, 0.008]], "relaxed_in": "r²SCAN", "starting_structure": "a measured one from the Crystallography Open Database"}, "values": {"refractive_index_at_long_wavelengths": 1.69, "electronic_permittivity": 2.84, "refractive_index_at_589_nm": 1.72, "birefringence_at_long_wavelengths": 0.003, "birefringence_at_589_nm": 0.003, "abbe_number": 31, "onset_of_direct_absorption_at_1_per_μm_eV": 4.78, "onset_above_band_gap_eV": 0.02, "onset_of_direct_absorption_at_10_per_μm_eV": 5.23, "direct_absorption_at_589_nm_per_μm": 0, "efficiency_of_an_ideal_solar_cell_0.5_μm_thick_by_direct_absorption_percent": 0.0}, "measured": ["Measured on CsPbF3 (Pm-3m): refractive index 1.599 (powder, at 589 nm, grain immersion)."], "ground_state": {"method": "r²SCAN", "program": "dft", "energy_above_hull_meV_per_atom": 0, "magnetic_order": "none"}, "notes_on_the_results": {"notes": ["Every transition is moved up by 0.67 eV, which makes the least direct gap 4.78 eV, as in HSE06. That is also its band gap, to within 0.02 eV.", "The transition across r²SCAN's least direct gap, at Γ, is allowed: its Kane energy 2|p|²/m is 4.21 eV, as a mean over polarisations (6.3 across c and 0.00 along c). That is summed over the 2 transitions within about 0.03 eV of the lowest. Another strong transition lies only 0.15 eV higher, and isn't counted.", "The polarisations' onsets lie close together: their spread, from where one reaches 1 per μm to where all do, is 0.02 eV.", "Up to 12 eV, the mean ε₂, smoothed, has peaks of 4.6 at 6.4 eV, 2.7 at 8.3 eV and 1.4 at 10.8 eV.", "Spin–orbit coupling, which is left out, narrows the least direct gap by 1.01 eV, and may move the onsets by as much."]}, "run_times": {"this_property": ["HSE06 single point with band energies (10 atoms, 3×3×3 k-mesh, bands at 4 k-points): 14 s on 16 vCPUs (AMD EPYC).", "r²SCAN single point with independent-particle optics, 2 runs (10 atoms, 80 k-points): 17 s (1 k-point for the optics, 22 empty bands) and 3.8 min (42 empty bands) on 4 vCPUs (AMD EPYC).", "Together these used 20 vCPU-minutes."]}}